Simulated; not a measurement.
{"formula": "Li4CaB10O16(OH)4", "space_group": "Pnc2", "property": "point defect", "of": {"defect": "O vacancy", "site": ["O", "4c", 0.3944, 0.0925, 0.0641]}, "method": {"name": "DD-RSH-CAM supercell at one k-point, with the atoms held where r²SCAN left them after a search in PBEsol, and corrected for its size", "program": "VASP 6.6.1, with our DFT code for the band gap and the permittivities, and pydefect 0.10.1 for the correction", "known_error": "Seven anion vacancies' levels were 0.2 eV from measured ones on average."}, "notes": ["In our tests on nine oxides of Zn, Cd or main-group metals, DD-RSH-CAM's gap was always wider than the measured one, by 0.7 eV on average. So this gap may be too wide, and levels may lie nearer one edge or both than is given.", "The remaining notes are on the crystal's structure and ground state.", "The gap in r²SCAN is typically 20 to 30% too narrow, by our tests."], "caution": "Some of these results are doubtful; see the notes after them.", "structure": {"cell": {"a": 8.284, "b": 8.793, "c": 9.335}, "sites": [["Li", "4c", 0.1767, 0.057, 0], ["Li", "4c", 0.3246, 0.5464, 0.1907], ["Ca", "2a", 0, 0, 0.372], ["H", "4c", 0.3194, 0.1211, 0.3649], ["H", "4c", 0.3147, 0.6475, 0.7686], ["B", "2a", 0, 0, 0.7206], ["B", "2b", 0.5, 0, 0.9676], ["B", "4c", 0.0714, 0.7484, 0.608], ["B", "4c", 0.1821, 0.225, 0.752], ["B", "4c", 0.3165, 0.7231, 0.4516], ["B", "4c", 0.4304, 0.2399, 0.0945], ["O", "4c", 0.0665, 0.1811, 0.1611], ["O", "4c", 0.0976, 0.5976, 0.1191], ["O", "4c", 0.1016, 0.0932, 0.8077], ["O", "4c", 0.1779, 0.6606, 0.5354], ["O", "4c", 0.2193, 0.1753, 0.3747], ["O", "4c", 0.2441, 0.6685, 0.8481], ["O", "4c", 0.3257, 0.1752, 0.6744], ["O", "4c", 0.3944, 0.0925, 0.0641], ["O", "4c", 0.399, 0.5996, 0.3815], ["O", "4c", 0.4277, 0.6935, 0.051]], "relaxed_in": "r²SCAN", "starting_structure": "a calculated one from the Materials Project"}, "values": {"host_band_gap_eV": 9.62, "stable_charges": [2, 0], "further_charges_may_be_stable": true, "transition_levels": [{"charges": "+2/0", "above_valence_band_eV": 5.16, "below_conduction_band_eV": 4.46}]}, "ground_state": {"method": "r²SCAN", "program": "our DFT code", "energy_above_hull_meV_per_atom": 2, "magnetic_order": "none"}, "notes_on_the_results": {"notes": ["Charges from +2 to 0 were calculated, in a supercell of 156 atoms whose images lie 12.1 Å apart. There, at one mean-value k-point, away from Γ, VASP relaxed nine defect structures with PBEsol, and then, with r²SCAN, the best at each charge that the defect held. A relaxation stops, often at its first step in the second functional, once it is predicted to gain under 4 meV more in the first or 8 meV in the second, and that gain is counted. One that runs out of steps may have up to 50 meV left. The size correction (after Kumagai and Oba) uses a static permittivity of 6.5 to 8.6 by axis. Of two sites it is on the one that is lowest at a charge of +2, by 2.61 eV in PBEsol. Its other charges were started only there, and on another site its levels may differ. Of the ten sites that O has, only three were calculated.", "VASP then ran DD-RSH-CAM on three of the defect's structures and on the perfect cell, with the atoms held. Those are the states that were stable in r²SCAN or might become so, and the hybrid hasn't tested any other charge. The valence-band top is the perfect cell's highest level, moved by r²SCAN's step from its k-point to the true top, and the gap of 9.6 eV is DD-RSH-CAM's by our DFT code. DD-RSH-CAM's share of exact exchange falls from 100% at short range to 39% at long range, which is the inverse of the crystal's electronic permittivity, and is half way between at 0.3 Å.", "As the Fermi level rises through the gap, the defect's charge goes from +2 to 0. (+2/0) lies 5.16 eV above the valence-band top and 4.46 eV below the conduction-band bottom. It takes more than one electron at once, but there the charge +1 lies 0.07 eV higher, so near that a negative U isn't shown. No negative state was found to be stable in the gap.", "Counting from the valence-band top, the study from r²SCAN's energies, in HSE06's gap of 6.9 eV, has (+2/0) at 3.19 eV. That puts (+2/0) 3.66 eV below HSE06's conduction-band bottom.", "At a charge of +2, its 2 nearest B (at first 1.36 to 1.50 Å away) move about 0.4 Å outwards. At a charge of 0, its 2 nearest B (at first 1.36 to 1.50 Å away) move about 0.25 Å inwards.", "At a charge of +2, DD-RSH-CAM leaves a force of 1.1 eV/Å, net of any in the perfect cell, on an atom, so that state might gain up to some tenths of an eV by relaxing.", "It didn't settle on every site, so a lower one may have been missed. No run was made at a negative charge, since the search stops where PBEsol shows no level of the defect's own for more electrons, so such a state isn't ruled out."]}, "run_times": {"this_property": ["Our DFT code, r²SCAN DFPT permittivity and Born charges with their ground state (78 atoms, 3×3×3 k-mesh, further k-points of its own for the field's response): 55 s on 16 vCPUs (Intel Xeon).", "Our DFT code, RPA@r²SCAN dielectric matrix at one q-point with its ground state (78 atoms, 1 k-point, 2,836 empty bands, 100 eV screening cutoff): 94 s on 16 vCPUs (AMD EPYC).", "Our DFT code, DD-RSH-CAM single point (78 atoms, 8 k-points): 6.0 min on 16 vCPUs (Intel Xeon).", "Our DFT code, r²SCAN single point (78 atoms, 3×3×3 k-mesh): 28 s on 16 vCPUs (Intel Xeon).", "Our DFT code, HSE06 single point (78 atoms, 8 k-points): 5.0 min on 16 vCPUs (Intel Xeon).", "Our DFT code, r²SCAN single point with band energies (78 atoms, 36 k-points, bands at 4 k-points): 17 s on 16 vCPUs (AMD EPYC).", "Our DFT code, r²SCAN DFPT Γ-point phonons, permittivity and Born charges with their ground state (78 atoms, 3×3×3 k-mesh, further k-points of its own for the field's response): 13 min on 16 vCPUs (Intel Xeon).", "pydefect, finite-size charge corrections, 9 runs: 2 to 3 s each on 4 vCPUs, summing to 23 s.", "Its runs, timed or not, include those on the perfect crystal, and the semilocal search for the defect's structures."]}}